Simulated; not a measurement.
{"formula": "TlNbO3", "space_group": "R-3", "property": "effective masses", "method": {"name": "r²SCAN+rVV10 without spin–orbit coupling or phonons, as the bare bands' conductivity masses, averaged over each edge's carriers at 300 K", "program": "The DFT code and BoltzTraP2 26.3.1", "known_error": "In our tests against HSE06 with spin–orbit coupling, r²SCAN's mean masses were 8% off for the electrons of 12 semiconductors and 13% off for the holes of nine, which were mostly too light."}, "notes": ["A carrier's mass is the harmonic mean over directions.", "The distance to the next band is the least at one k-point, among the states within 0.1 eV of the edge.", "Spin–orbit coupling on its heavy atoms can change the masses markedly.", "Coordinates of k are in the reciprocal axes of the conventional cell.", "The remaining notes are on the crystal's structure and ground state.", "The gap in r²SCAN+rVV10 is typically 20 to 30% too narrow, by our tests.", "With spin–orbit coupling a gap in r²SCAN+rVV10 is usually too narrow, so it needn't be nearer the real one than the gap without."], "structure": {"cell": {"a": 5.378, "c": 19.835}, "sites": [["Tl", "6c", 0, 0, 0.1294], ["Nb", "6c", 0, 0, 0.3428], ["O", "18f", 0.0044, 0.3987, 0.9435]], "relaxed_in": "r²SCAN+rVV10", "starting_structure": "a calculated one from the Alexandria database"}, "values": {"electron_mass_mₑ": 1.2, "electron_masses_by_direction_mₑ": {"in the ab plane": 0.86, "along c": 5.3}, "electron_density_of_states_mass_mₑ": 4.7, "effective_density_of_conduction_states_at_300_K_per_cm3": 2.6e+20, "conduction_bottom_at": "near k = (0.63, −0.32, 0.72)", "distance_to_the_next_conduction_band_eV": 0.19, "hole_mass_mₑ": 0.8, "hole_masses_by_direction_mₑ": {"in the ab plane": 0.62, "along c": 1.9}, "hole_density_of_states_mass_mₑ": 0.88, "effective_density_of_valence_states_at_300_K_per_cm3": 2.1e+19, "valence_top_at": "Γ", "distance_to_the_next_valence_band_eV": 1.53}, "ground_state": {"method": "r²SCAN+rVV10", "program": "dft", "energy_above_hull_meV_per_atom": 18, "magnetic_order": "none"}, "notes_on_the_results": {"notes": ["The remaining notes are on the crystal's structure and ground state.", "The crystal lies 18 meV per atom above another structure of this formula, one from the Materials Project in space group P1."]}, "run_times": {"this_property": ["r²SCAN+rVV10 single point with band energies, 2 runs (10 atoms, 81 k-points): 5 s (bands at 1 k-point) and 10 s (bands at 56 k-points) on 4 vCPUs.", "r²SCAN+rVV10 single point with band energies, 4 runs (10 atoms, 81 k-points): from 11 s (bands at 285 k-points) to 16 s (bands at 260 k-points) on 16 vCPUs (AMD EPYC), summing to 54 s.", "BoltzTraP2, band interpolation and Boltzmann transport (10 atoms, 4 bands, 561 irreducible k-points): 5 s on 4 vCPUs (Intel Xeon).", "Together these used 16 vCPU-minutes."]}}